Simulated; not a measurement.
{"formula": "KLi6IrO6", "space_group": "R-3m", "property": "Mössbauer parameters", "of": {"nucleus": "193Ir"}, "method": {"name": "r²SCAN", "program": "dft", "known_error": "These runs use the DFT code's usual PAW data, as the ground state did."}, "notes": ["The hyperfine field rests on the calculated magnetic order, leaves out its orbital and dipolar parts, which can be as large, and isn't given as a value. It has hardly been tested at this nucleus, and may be several times off.", "Spin–orbit coupling is left out, which can move the gradients at and beside Ir. In our tests it moved some heavy elements' by next to nothing, and Bi's in Bi₂Se₃ by over half.", "The gradients are those of the magnetic state, whose order, uneven filling of the orbitals or slight distortion can give a site a gradient or an asymmetry that the structure's symmetry forbids.", "The gradient at Ir depends on how its open d shell is filled, which spin–orbit coupling, left out here, can change. In our tests on four salts of Fe with nearly degenerate d orbitals, the splittings were mostly 1.6 to 3 times too large.", "The remaining notes are on the crystal's structure and ground state.", "The magnetic orders were compared without spin–orbit coupling, which is strong on Ir, and can change which is lowest.", "r²SCAN can choose the wrong magnetic order, or give one to a crystal that really has none."], "caution": "The crystal's structure or ground state is in some doubt; see the notes after the results.", "structure": {"cell": {"a": 8.161, "c": 7.107}, "sites": [["K", "3a", 0, 0, 0], ["Li", "18g", 0.3393, 0, 0.5], ["Ir", "3b", 0, 0, 0.5], ["O", "18h", 0.1177, 0.8823, 0.6565]], "relaxed_in": "r²SCAN", "starting_structure": "a calculated one from the Materials Project"}, "values": {"sites": {"Ir": {"isomer_shift_mm_per_s": -0.12, "quadrupole_splitting_mm_per_s": 4.46, "Vzz_1e21_V_per_m2": 28.9, "asymmetry": 0.02, "Vzz_axis": "towards a neighbouring O", "contact_hyperfine_field_T": null}}}, "ground_state": {"method": "r²SCAN", "program": "dft", "energy_above_hull_meV_per_atom": 0, "magnetic_order": "antiferromagnetic"}, "notes_on_the_results": {"notes": ["The parameters are for atoms at rest. Velocities are for the γ ray of 73 keV. The splitting has the sign of eQVzz, for the ground level's tabulated quadrupole moment Q of +751 mb (Stone, IAEA, INDC(NDS)-0833, 2021).", "At Ir the calculation gives a contact hyperfine field of size 65.5 T.", "By Löwdin's projections in the DFT code, Ir's d orbitals hold 6.75 electrons, and dxy + dx²−y² − (dxz + dyz)/2 − dz² is +0.54, with z along the axis of Vzz. These counts move charge from anions to cations, so they compare only between sites with like neighbours, and to about 0.03 electron. A positive imbalance makes Vzz more positive, but uneven p orbitals, which aren't counted, often outweigh it.", "The isomer shift is against Ir metal, from the density at the nucleus by a straight line that is fitted to the measured shifts of 7 sites. So few sites make the known error itself unsure, and five of them are complex ions, which we calculated in salts of our own choice.", "The remaining notes are on the crystal's structure and ground state.", "A distortion to a lower symmetry strains the crystal by up to 1.4% and shifts atoms by up to 0.03 Å, which is averaged out in the structure that is given.", "Without a U, the gap in r²SCAN of a compound with moments on an open d shell can be several times too narrow.", "By the formula's charges, its Ir has four 5d electrons, and in an octahedron spin–orbit coupling usually leaves such an ion with no moment (J = 0). So the real crystal may well have no moments on Ir, and no order of them. In our tests K₂OsBr₆ and Ba₂YIrO₆ kept their moments even with the coupling, though both are really non-magnetic (Warzanowski et al., doi:10.1103/PhysRevB.108.125120, 2023; and Hammerath et al., arXiv:1707.06027, 2017)."]}, "run_times": {"this_property": ["r²SCAN single point with electric field gradients (28 atoms, 144 k-points, spin-polarised): 1.7 min on 4 vCPUs (Intel Xeon).", "r²SCAN single point (28 atoms, 144 k-points, spin-polarised): 23 s on 16 vCPUs (AMD EPYC).", "Together these used 13 vCPU-minutes."]}}